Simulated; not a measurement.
{"what": "Modifying a surface, as before an etch: N replaced by 2 O, on bare TiN(100)", "coverage": "4 exchanges in the cell, which is 5.6 per nm², or 1/2 for each (1×1) cell of the unreconstructed face", "series": "The coverage changes, through 1, 2, 4, 6 and 8 in the cell.", "method": "Plane-wave PAW DFT in our DFT code, with a smooth cutoff centred on 570 eV, a shifted 4×4 mesh, a dipole correction, and Gaussian smearing of 0.2 eV, extrapolated to zero. Slabs and gases were relaxed in r²SCAN+rVV10. RPBE and rev-vdW-DF2 are single points on the r²SCAN+rVV10 structures and lattice, and of those only rev-vdW-DF2 has dispersion. The cell keeps the untreated lattice, so a modified layer can be strained. Energies have no zero-point, thermal or spin–orbit terms, and none is a barrier. Each slab's energy had a search for lower electronic states, spin-polarised ones included. Each gas is the lowest of a few shapes, in each functional's own lowest spin, which needn't be the measured ground state.", "starting_surface": "Ti₃₂N₃₂, over 71.4 Å². The slab was cut from the bulk crystal, with 4 atomic layers. The lowest 2 are held at the bulk's places.", "search": "Basin hopping with short anneals, on the learned potentials PET-MAD-XS and PET-MAD-S (1.6), which have no spin, tried 12,544 structures, with the added atoms on the surface, in its bonds and beneath it. From the lowest, 200 more were tried on another learned potential. The lowest structures on like materials were also tried here, first on a learned potential. The surface's own atoms could move, but none was added or lost beyond the exchange, which fixes only the net composition. A structure didn't count if a molecule had come off, if two like added atoms had bonded, if one lay among the held atoms, or if it stood over 6 Å above the starting top. DFT calculated 17 of them and relaxed 1, with PET-MAD-S choosing the optimiser's steps. DFT ranked them without spin, apart from the few that had a search for lower states, and then tried 16 of the others again with spin. The lowest in this cell needn't be the real surface's form, nor one that it can reach.", "known_errors": "This surface's values haven't been checked against measurements. On elemental metals, r²SCAN+rVV10 overbound 14 measured adatoms by a mean 12% of their bonds (0.41 eV), and RPBE erred by 5%. Against nine measured enthalpies of reactions among main-group gases, the bare electronic energies were off by a mean 2% (0.16 eV) in r²SCAN+rVV10, 8% in RPBE, 5% in rev-vdW-DF2 and 2% in HSE06. Against four of tungsten's fluorides, which also lack spin–orbit coupling, r²SCAN+rVV10 overbound by a mean 7% (0.9 eV). Removal energies haven't been checked against measurements, and aren't etch rates. They can jump by several eV between coverages, with how well the hole heals. Of about 1,600 whose remaining atoms another calculation also reached, a fifth were over 10% lower with the rest in its lowest known form. RPBE's removal energies can be far below the others'. In one test each on Si, TiN and HfO₂, relaxing the slabs in RPBE at its own volume raised them by 1, 5 and 19% (up to 0.65 eV), which closed under a fifth of that difference. A second search, twice as hard and from another seed, ended over 0.05 eV a cell above or below the first in 3 of 78 plain overlayers, and in 33 of 76 rebuilt layers. Those 33 differed by a median 3% of the mean reaction energy (0.04 eV), and four by over 10%. On the same structures and one k-point, VASP differed from our DFT code by a mean 0.7% in both 173 reaction energies (0.01 eV) and 100 removal energies (0.03 eV). Lower structures can still have been missed. A rebuilt layer's shift of levels depends on the structure that its search ended in, which all the methods share. In 76 such layers a second search moved it by a mean 22% (0.24 eV) in r²SCAN+rVV10, and by up to 2 eV, with a change of sign. It moved 78 plain overlayers' shifts by a mean 4%, and seven of those by 0.05 to 0.5 eV. We relaxed six structures on this face again in r²SCAN+rVV10, on a slab with two more free layers. That raised their mean reaction energies by 1 to 5% (0.05 to 0.13 eV), and moved their changes of the work function by at most 4%.", "lowest_structure_in_r²SCAN+rVV10": "Back bonds broken in the cell, besides those of the atoms that were exchanged: 1. Added atoms that lie beneath a neighbour: 0. Atoms other than H, N, O, S and halogens that lie over 1.2 Å from the starting places that they best match: 1 Ti (up to 5.2 Å; 1 lifted by over 1.5 Å, and at most 2.1). New bonds among the surface's own atoms: 1 Ti–N.", "reaction_energies_eV (negative is downhill)": [{"reaction": "N(surface) + 2 H₂O(g) → 2 O(surface) + NH₃(g) + 1/2 H₂(g)", "mean_from_the_starting_surface": {"r²SCAN+rVV10": -2.2, "RPBE": -1.65, "rev-vdW-DF2": -1.93}, "methods_on_its_sign": "they agree", "mean_from_2_to_4_in_the_cell": {"r²SCAN+rVV10": -2.8, "RPBE": -2.05, "rev-vdW-DF2": -2.48}}, {"reaction": "N(surface) + O₂(g) → 2 O(surface) + 1/2 N₂(g)", "mean_from_the_starting_surface": {"r²SCAN+rVV10": -6.17, "RPBE": -5.57, "rev-vdW-DF2": -5.93}, "methods_on_its_sign": "they agree"}], "taking_off_an_atom": {"about": "The energy to take one atom of the surface into the gas, alone or with ligands from within 5 Å. PET-MAD-S ranked up to 12 unlike atoms that have enough within that reach, mostly with only their own and the nearest others, and DFT relaxed what the easiest of those left behind. That had no further search, so each value is an upper bound on its reaction's energy in this cell. A lone atom was taken from a modified site. Bonds and moves are net changes, since a like atom can drop into the hole. Only these products were tried.", "from_this_surface": [{"leaves_as": "Ti(g)", "its_unpaired_electrons_in_r²SCAN+rVV10": 4, "energy_eV": {"r²SCAN+rVV10": 7.54, "RPBE": 7.03, "rev-vdW-DF2": 8.23}, "methods_on_the_sign": "they agree", "bonds_cut": {"Ti–N": 3, "Ti–O": 2}, "atoms_tried": 6, "largest_move_of_the_rest_Å": 0.21}, {"leaves_as": "TiO₂(g)", "its_unpaired_electrons_in_r²SCAN+rVV10": 0, "energy_eV": {"r²SCAN+rVV10": 8.04, "RPBE": 5.72, "rev-vdW-DF2": 7.32}, "methods_on_the_sign": "they agree", "bonds_cut": {"Ti–N": 1, "Ti–O": 4}, "its_ligands": "It had 2 of its 2 ligands already.", "atoms_tried": 6, "largest_move_of_the_rest_Å": 0.36}, {"leaves_as": "NO(g)", "its_unpaired_electrons_in_r²SCAN+rVV10": 1, "energy_eV": {"r²SCAN+rVV10": 8.62, "RPBE": 6.71, "rev-vdW-DF2": 7.9}, "methods_on_the_sign": "they agree", "bonds_cut": {"Ti–N": 6, "Ti–O": 2}, "its_ligands": "It had none of its 1 ligand, and took 1 from other atoms.", "atoms_tried": 3, "largest_move_of_the_rest_Å": 0.61}], "from_the_starting_surface": [{"leaves_as": "Ti(g)", "its_unpaired_electrons_in_r²SCAN+rVV10": 4, "energy_eV": {"r²SCAN+rVV10": 8.52, "RPBE": 8.07, "rev-vdW-DF2": 9.17}, "methods_on_the_sign": "they agree", "bonds_cut": {"Ti–N": 5}, "atoms_tried": 1, "largest_move_of_the_rest_Å": 0.13}]}, "the_modified_layer": {"about": "All in r²SCAN+rVV10, as means over each group. For the surface's own atoms, two numbers are the values before and after the modification. Bonds are judged by distance. A back bond joins two of the starting surface's atoms, other than H and terminal groups, and counts as broken once it's 25% longer or another atom has gone into it. ICOHP (more negative for a stronger covalent bond, and not a bond energy) and the bond order ICOBI come from our DFT code's own, still provisional projection, and compare only between bonds of the same elements. Bader's charges are left out where their basins are in doubt. Löwdin's depend on the projection, and show only trends.", "added_atoms": [{"atoms": "4 O, bonded to 2 Ti", "height_over_those_Å": 0.84, "Bader_charge_e": -1.07, "Löwdin_charge_e": -0.61, "O–Ti": {"length_Å": 1.842, "range_Å": [1.75, 1.93], "ICOHP_eV": -5.88, "ICOBI": 0.97}}, {"atoms": "4 O, bonded to 4 Ti", "height_over_those_Å": 0.43, "Bader_charge_e": -1.32, "Löwdin_charge_e": -0.77, "O–Ti": {"length_Å": 2.09, "range_Å": [1.99, 2.27], "ICOHP_eV": -3.13, "ICOBI": 0.43}}], "lowest_and_highest_added_atom_over_the_starting_top_Å": [-0.16, 1.94], "mean_distance_to_the_nearest_like_added_atom_Å": {"O": 2.84}, "the_surface's_atoms": [{"atoms": "5 Ti, bonded to 1 O of the added atoms", "rise_Å": 0.04, "Bader_charge_e": [1.79, 1.89], "change_of_Löwdin_charge_e": 0.09, "back_bonds_an_atom": {"before": 5.8, "kept": 5.0, "lost_in_the_exchange": 0.8}, "kept_back_bonds": {"to": "N", "length_Å": [2.107, 2.12], "ICOHP_eV": [-3.19, -3.17], "ICOBI": [0.456, 0.461]}}, {"atoms": "3 Ti, bonded to 2 O of the added atoms", "rise_Å": -0.05, "Bader_charge_e": [1.84, 1.89], "change_of_Löwdin_charge_e": 0.1, "back_bonds_an_atom": {"before": 5.0, "kept": 3.0, "lost_in_the_exchange": 2.0}, "kept_back_bonds": {"to": "N", "length_Å": [2.074, 2.032], "ICOHP_eV": [-3.61, -3.95], "ICOBI": [0.597, 0.661]}}, {"atoms": "3 Ti, bonded to 3 O of the added atoms", "rise_Å": 0.33, "Bader_charge_e": [1.84, 2.09], "change_of_Löwdin_charge_e": 0.22, "back_bonds_an_atom": {"before": 5.0, "kept": 3.0, "lost_in_the_exchange": 2.0}, "kept_back_bonds": {"to": "N", "length_Å": [2.074, 2.184], "ICOHP_eV": [-3.61, -2.79], "ICOBI": [0.597, 0.431]}}, {"atoms": "1 lifted Ti, bonded to 4 O of the added atoms", "rise_Å": 2.12, "Bader_charge_e": [1.84, 2.21], "change_of_Löwdin_charge_e": 0.38, "back_bonds_an_atom": {"before": 5.0, "kept": 0.0, "broken": 1.0, "lost_in_the_exchange": 4.0, "new": {"N": 1.0}}}], "broken_back_bonds_in_the_cell": 1}, "levels_eV": {"work_function_before_and_after": {"r²SCAN+rVV10": [2.8, 4.39], "RPBE": [2.63, 4.2], "rev-vdW-DF2": [3.19, 4.64]}, "its_change": {"r²SCAN+rVV10": 1.59, "RPBE": 1.57, "rev-vdW-DF2": 1.46}}, "other_structures": {"others_that_r²SCAN+rVV10_relaxed_to_within_0.01_to_0.2_eV_a_cell": 0}, "structure": {"about": "Relaxed in r²SCAN+rVV10, in Cartesian Å, and without its 32 deepest atoms.", "cell": [[8.449, 0.0, 0.0], [0.0, 8.449, 0.0], [0.0, 0.0, 26.0]], "added": ["O 2.11 6.53 10.32", "O 2.11 1.89 10.30", "O 4.04 8.42 10.26", "O 0.19 8.42 10.26", "O 6.34 4.15 8.29", "O 6.34 0.12 8.28", "O 0.14 6.29 8.23", "O 4.09 6.29 8.23"], "others": ["Ti 2.11 0.01 10.35", "Ti 2.11 6.21 8.59", "Ti 8.35 0.08 8.53", "Ti 4.32 0.08 8.53", "Ti 2.11 2.20 8.53", "N 2.11 8.43 8.39", "N 2.11 4.23 8.34", "N 4.27 2.14 8.32", "N 8.40 2.14 8.32", "Ti 0.01 4.19 8.19", "Ti 4.21 4.19 8.19", "Ti 6.34 2.16 8.16", "N 8.44 8.45 6.28", "N 4.23 8.45 6.28", "N 2.11 2.11 6.27", "N 2.11 6.33 6.24", "N 6.34 2.12 6.24", "N 4.23 4.22 6.24", "N 8.44 4.22 6.24", "Ti 8.42 6.38 6.21", "Ti 4.25 6.38 6.21", "N 6.34 6.34 6.21", "Ti 2.11 8.41 6.21", "Ti 2.11 4.26 6.20", "Ti 0.05 2.07 6.18", "Ti 4.18 2.07 6.18", "Ti 6.34 4.34 6.18", "Ti 6.34 8.35 6.16"]}, "run_times": ["r²SCAN+rVV10 relaxation of the starting surface in our DFT code, with other functionals' single points (64 atoms): 906 s on 16 vCPUs (AMD EPYC).", "r²SCAN+rVV10 relaxations of a gas in our DFT code, with other functionals' single points, 8 runs (1 to 4 atoms): 29 to 800 s each on 8 vCPUs (AMD EPYC).", "relaxations with the treatment undone, on the learned potential PET-MAD-S (1.6): 124 s on 32 vCPUs (AMD EPYC).", "r²SCAN+rVV10 relaxations of the surfaces that products leave behind, in our DFT code, with other functionals' single points, 2 runs (63 to 66 atoms): 399 to 3,170 s each on 32 vCPUs (AMD EPYC).", "basin hopping on the learned potentials PET-MAD-XS and PET-MAD-S (1.6), 2 runs (68 atoms): 1,718 to 2,210 s each on 16 vCPUs (AMD EPYC).", "random changes to structures, with no calculation: 10 s on 4 vCPUs (AMD EPYC).", "relaxations with a learned potential, and not DFT, 4 runs (68 atoms): 1 to 18 s each on one shared H100.", "r²SCAN+rVV10 relaxations of a coverage's candidates in our DFT code, with other functionals' single points, 2 runs (68 atoms): 1,489 to 3,517 s each on 32 vCPUs (Intel Xeon)."]}